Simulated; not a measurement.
{"material": "LaZn₄ on β-Ga₂O₃(100)", "family": "contacts to zinc oxide and gallium oxide", "design": {"semiconductor": "beta-Ga2O3", "face": "(100)", "contact": "LaZn4"}, "name": "LaZn₄ on β-Ga₂O₃(100)", "semiconductor": "beta-Ga2O3", "semiconductor_face": "(100)", "contact": "LaZn4", "contact_structure": "relaxed from COD 2018489", "contact_space_group": "Cmcm", "spin": "none, so any magnetic order is left out", "terminating_element": null, "segregated_element": null, "method": "Periodic cells of alternating semiconductor and contact, each with two interfaces and its own orientation of the contact, which takes the strain. The learned potential PET-MAD chose each cell's endings and arrangement. The DFT code then relaxed all but the semiconductor's middle in r²SCAN (PAW, 480 eV). A barrier joins r²SCAN's Fermi level to the bulk's HSE06 band edges through the electrostatic potential in that middle. It and the interface energy are means of the cell's two interfaces. The interface energy is against the bulk semiconductor and the strained contact, whose strain energy is the learned potential's, at the chemical potentials given, which are in the middle of any range that is left free, and against the pure element for any added atoms. That with no reservoir has each cell at the potentials that favour it least, of those that the two crystals allow. A relaxation has settled once its forces are under 0.12 eV/Å and the next step promises under 0.03 eV, or once they are under 0.35 eV/Å and two steps have gained under 0.03 eV.", "check_against_measurements": {"summary": "This method failed its comparison with measurements on such contacts. Against published electron barriers of 28 contacts on ZnO and β-Ga₂O₃, it was 0.57 eV off (root mean square), and 0.28 eV too low on average. The difference between two contacts was 0.75 eV off, which is worse than the 0.25 eV of predicting none, as it makes barriers vary with the metal far more than measured ones do. Compounds and interface energies are unchecked. That comparison came before the search was made to favour stoichiometric faces, and a rerun of most of its cases was still worse than predicting none. The calculated gaps of ZnO and β-Ga₂O₃ are only 2.50 and 4.19 eV, against a measured 3.35 (as quoted in Allen's thesis, University of Canterbury, 2008) and 4.88 (as quoted by Mock et al., Physical Review B 96, 245205, 2017), so hole barriers are probably too low. So these values are this method's, and aren't known to be a real contact's.", "properties": {}}, "notes": ["every interface is clean and at 0 K; the search lets the outer 3 to 4 Å of each crystal mix, which for a reactive metal can take up most or all of the contact, as that may be only 11 Å thick", "the search is short and can miss the lowest arrangement, and the barriers have no image lowering or band bending", "the k-mesh is shifted to leave out the zone's centre, so states at a band's very edge aren't sampled; a negative barrier means that the Fermi level lies in the band, and its size is rough", "in choosing the cells, any more or less O than a stoichiometric face has was priced at whichever end of the semiconductor's range of chemical potentials favours it least"], "caution": "Some of these results are doubtful; see the notes after them.", "electron_barrier_eV": 0.24, "hole_barrier_eV": 3.95, "hse06_band_gap_eV": 4.19, "interface_energy_J_per_m2": -1.82, "interface_energy_with_no_reservoir_J_per_m2": -0.24, "values_are": "means over the cells", "cells_without_a_result": 0, "barrier_standard_error_eV": 0.16, "barrier_standard_error_is": "from the 0.27 eV by which such a contact's cells usually scatter", "chemical_potentials_against_the_elements_eV": {"Ga": -2.61, "O": -1.74, "La": -0.94, "Zn": -0.23}, "cells": [{"contact_face": "(110)", "contact_strains_percent": [0.8, -3.1], "area_angstrom2": 35.3, "formula": "Ga36La9O56Zn22", "electron_barrier_eV": 0.12, "hole_barrier_eV": 4.06, "interface_energy_J_per_m2": -1.78, "rough_electron_barriers_at_the_semiconductors_upper_and_lower_faces_from_the_field_in_its_middle_eV": [0.03, 0.21], "k_mesh": [6, 4, 1], "largest_force_eV_per_angstrom": 0.17, "relaxation_settled": true, "thickest_mixed_layer_angstrom": 3.3, "contact_atoms": 31, "contact_atoms_over_3.6_angstrom_from_the_semiconductors": 16, "structure_from_the_learned_potential": {"lattice_angstrom": [[0.0, 5.808, 0.0], [-6.077, 0.0, 0.0], [-0.157, 0.799, 46.324]], "species": ["La", "Zn", "Zn", "Zn", "Zn", "Zn", "Zn", "Ga", "O", "La", "La", "O", "O", "O", "Ga", "O", "O", "Ga", "O", "O", "Ga", "Ga", "Ga", "O", "O", "O", "O", "Ga", "Ga", "Ga", "Ga", "O", "O", "O", "O", "O", "O", "O", "O", "Ga", "Ga", "Ga", "Ga", "O", "O", "O", "O", "Ga", "Ga", "Ga", "Ga", "O", "O", "O", "O", "O", "O", "O", "O", "Ga", "Ga", "Ga", "Ga", "O", "O", "O", "O", "Ga", "Ga", "Ga", "Ga", "O", "O", "O", "O", "O", "O", "O", "Ga", "Ga", "O", "Ga", "Ga", "O", "O", "O", "O", "Ga", "Ga", "O", "O", "Ga", "Ga", "O", "O", "O", "O", "La", "Ga", "O", "O", "La", "La", "Ga", "Zn", "Zn", "Zn", "Zn", "Zn", "Zn", "La", "Zn", "Zn", "La", "Zn", "Zn", "Zn", "Zn", "Zn", "Zn", "La", "Zn", "Zn"], "cartesian_positions_angstrom": [[-2.876, 4.156, -18.883], [-1.364, 1.256, -18.72], [-4.38, 1.247, -18.584], [-5.958, 3.203, -18.107], [-2.728, 0.889, -16.668], [-4.724, 5.136, -16.658], [-0.32, 1.339, -16.352], [-4.243, 2.748, -16.313], [-5.909, 5.604, -15.06], [-1.517, 4.068, -14.617], [-4.523, 1.034, -13.61], [-2.381, -0.003, -13.428], [-0.208, 2.551, -13.264], [-2.954, 2.796, -12.912], [-1.619, 1.492, -12.789], [-4.597, 1.646, -11.082], [-4.623, 4.34, -11.064], [-3.118, 3.124, -10.956], [-1.482, 4.192, -10.964], [-1.413, 1.522, -10.952], [-6.047, 2.995, -10.794], [-4.564, 0.098, -10.017], [-1.499, 5.742, -9.946], [-3.05, 0.052, -9.013], [-3.062, 2.903, -9.004], [-6.05, 0.05, -8.971], [-6.063, 2.89, -8.906], [-1.547, 2.908, -7.902], [-4.537, 2.925, -7.857], [-3.04, 5.747, -7.029], [-6.073, 5.733, -7.024], [-1.528, 4.532, -7.058], [-4.546, 4.531, -6.996], [-1.531, 1.34, -6.918], [-4.545, 1.34, -6.902], [-3.032, 0.151, -5.067], [-0.006, 0.149, -5.075], [-3.038, 2.77, -4.931], [0.0, 2.77, -4.931], [-1.519, 1.561, -4.864], [-4.557, 1.561, -4.864], [-3.038, 4.38, -4.054], [0.0, 4.38, -4.054], [-1.519, 4.423, -3.02], [-4.557, 4.423, -3.02], [-1.519, 1.426, -2.931], [-4.557, 1.426, -2.931], [0.0, 1.469, -1.897], [-3.038, 1.469, -1.897], [-1.519, 4.288, -1.087], [-4.557, 4.288, -1.087], [0.0, 3.079, -1.02], [-3.038, 3.079, -1.02], [0.0, 5.69, -0.913], [-3.038, 5.69, -0.913], [-1.519, 4.504, 0.913], [-4.557, 4.504, 0.913], [-1.519, 1.308, 1.02], [-4.557, 1.308, 1.02], [0.0, 0.099, 1.087], [-3.038, 0.099, 1.087], [-1.519, 2.918, 1.897], [-4.557, 2.918, 1.897], [0.0, 2.961, 2.931], [-3.038, 2.961, 2.931], [0.0, 5.772, 3.02], [-3.038, 5.772, 3.02], [-4.557, 0.006, 4.054], [-1.519, 0.006, 4.054], [0.0, 2.826, 4.864], [-3.038, 2.826, 4.864], [-4.557, 1.616, 4.931], [-1.519, 1.616, 4.931], [-4.56, 4.242, 5.076], [-1.516, 4.242, 5.076], [-3.038, 3.042, 6.893], [0.0, 3.046, 6.916], [-3.039, 5.685, 7.042], [-4.542, 4.453, 7.026], [-1.537, 4.453, 7.026], [-0.0, 5.645, 7.096], [0.001, 1.474, 7.903], [-3.037, 1.486, 7.917], [-4.503, 4.279, 8.981], [-1.513, 1.547, 8.988], [-4.561, 1.547, 8.988], [-1.574, 4.28, 8.982], [-0.0, 4.252, 9.846], [-3.039, 4.383, 10.064], [-0.0, 0.09, 10.837], [-3.038, 0.185, 10.905], [-1.512, 1.428, 10.919], [-4.566, 1.428, 10.918], [-6.076, 2.88, 11.132], [-3.038, 2.847, 11.215], [-4.549, 1.236, 12.922], [-1.526, 1.235, 12.923], [-0.0, 5.007, 12.991], [-3.04, 2.496, 13.158], [-4.349, 3.692, 14.036], [-1.731, 3.686, 14.039], [-6.076, 2.142, 14.578], [-3.037, 4.36, 15.964], [-0.002, 5.507, 16.5], [-1.785, 1.408, 17.146], [-4.3, 1.41, 17.148], [-0.01, 3.248, 17.614], [-3.042, 0.623, 19.155], [-4.366, 2.815, 19.388], [-1.731, 2.82, 19.387], [-0.004, 5.754, 19.68], [-3.053, 4.558, 20.644], [-0.009, 2.814, 21.291], [-3.048, 1.692, 22.23], [-1.36, 4.607, 22.481], [-4.737, 4.605, 22.485], [-0.016, 0.891, 22.8], [-3.038, 4.15, 24.285], [-4.601, 0.257, 24.737], [-1.503, 0.3, 24.768], [-0.017, 3.165, 25.05], [-3.106, 2.085, 25.634], [0.036, 6.026, 26.829]]}, "structure_relaxed_in_r2scan": {"lattice_angstrom": [[0.0, 5.808, 0.0], [-6.077, 0.0, 0.0], [-0.133, 0.69, 46.286]], "species": ["La", "Zn", "Zn", "Zn", "Zn", "Zn", "Zn", "Ga", "O", "La", "La", "O", "O", "O", "Ga", "O", "O", "Ga", "O", "O", "Ga", "Ga", "Ga", "O", "O", "O", "O", "Ga", "Ga", "Ga", "Ga", "O", "O", "O", "O", "O", "O", "O", "O", "Ga", "Ga", "Ga", "Ga", "O", "O", "O", "O", "Ga", "Ga", "Ga", "Ga", "O", "O", "O", "O", "O", "O", "O", "O", "Ga", "Ga", "Ga", "Ga", "O", "O", "O", "O", "Ga", "Ga", "Ga", "Ga", "O", "O", "O", "O", "O", "O", "O", "Ga", "Ga", "O", "Ga", "Ga", "O", "O", "O", "O", "Ga", "Ga", "O", "O", "Ga", "Ga", "O", "O", "O", "O", "La", "Ga", "O", "O", "La", "La", "Ga", "Zn", "Zn", "Zn", "Zn", "Zn", "Zn", "La", "Zn", "Zn", "La", "Zn", "Zn", "Zn", "Zn", "Zn", "Zn", "La", "Zn", "Zn"], "cartesian_positions_angstrom": [[-2.891, 4.237, -18.898], [-1.43, 1.345, -18.666], [-4.401, 1.316, -18.484], [-5.968, 3.248, -18.082], [-2.778, 0.965, -16.6], [-4.754, 5.176, -16.697], [-0.385, 1.337, -16.367], [-4.347, 2.786, -16.248], [-5.902, 5.624, -14.996], [-1.495, 4.107, -14.621], [-4.503, 1.053, -13.645], [-2.37, -0.011, -13.346], [-0.155, 2.599, -12.965], [-2.925, 2.794, -12.871], [-1.604, 1.488, -12.756], [-4.553, 1.62, -11.016], [-4.605, 4.311, -11.0], [-3.107, 3.089, -10.94], [-1.493, 4.178, -10.883], [-1.458, 1.506, -10.894], [-6.043, 2.971, -10.896], [-4.558, 0.073, -9.996], [-1.504, 5.734, -9.919], [-3.052, 0.034, -8.954], [-3.056, 2.899, -8.951], [-6.049, 0.04, -8.932], [-6.058, 2.886, -8.92], [-1.525, 2.905, -7.917], [-4.551, 2.919, -7.872], [-3.04, 5.727, -7.024], [-6.071, 5.722, -7.019], [-1.521, 4.511, -6.994], [-4.552, 4.51, -6.941], [-1.524, 1.336, -6.879], [-4.552, 1.335, -6.863], [-3.031, 0.158, -5.031], [-0.004, 0.158, -5.034], [-3.038, 2.77, -4.931], [0.0, 2.77, -4.931], [-1.519, 1.561, -4.864], [-4.557, 1.561, -4.864], [-3.038, 4.38, -4.054], [0.0, 4.38, -4.054], [-1.519, 4.423, -3.02], [-4.557, 4.423, -3.02], [-1.519, 1.426, -2.931], [-4.557, 1.426, -2.931], [0.0, 1.469, -1.897], [-3.038, 1.469, -1.897], [-1.519, 4.288, -1.087], [-4.557, 4.288, -1.087], [0.0, 3.079, -1.02], [-3.038, 3.079, -1.02], [0.0, 5.69, -0.913], [-3.038, 5.69, -0.913], [-1.519, 4.504, 0.913], [-4.557, 4.504, 0.913], [-1.519, 1.308, 1.02], [-4.557, 1.308, 1.02], [0.0, 0.099, 1.087], [-3.038, 0.099, 1.087], [-1.519, 2.918, 1.897], [-4.557, 2.918, 1.897], [0.0, 2.961, 2.931], [-3.038, 2.961, 2.931], [0.0, 5.772, 3.02], [-3.038, 5.772, 3.02], [-4.557, 0.006, 4.054], [-1.519, 0.006, 4.054], [0.0, 2.826, 4.864], [-3.038, 2.826, 4.864], [-4.557, 1.616, 4.931], [-1.519, 1.616, 4.931], [-4.558, 4.231, 5.038], [-1.517, 4.231, 5.038], [-3.038, 3.036, 6.861], [0.0, 3.041, 6.873], [-3.038, 5.682, 6.978], [-4.544, 4.453, 7.026], [-1.531, 4.453, 7.026], [0.0, 5.657, 7.01], [0.001, 1.464, 7.898], [-3.037, 1.468, 7.912], [-4.517, 4.286, 8.943], [-1.514, 1.52, 8.946], [-4.561, 1.52, 8.946], [-1.558, 4.285, 8.943], [0.001, 4.248, 9.869], [-3.037, 4.37, 10.032], [0.001, 0.06, 10.837], [-3.037, 0.19, 10.83], [-1.507, 1.422, 10.932], [-4.567, 1.422, 10.932], [-6.075, 2.8, 11.022], [-3.037, 2.85, 11.155], [-4.53, 1.282, 12.883], [-1.542, 1.284, 12.883], [0.003, 5.086, 13.101], [-3.036, 2.537, 13.164], [-4.346, 3.722, 13.98], [-1.726, 3.723, 13.982], [-6.075, 2.182, 14.672], [-3.038, 4.428, 15.975], [-0.002, 5.492, 16.448], [-1.769, 1.454, 17.17], [-4.31, 1.451, 17.166], [-0.006, 3.294, 17.578], [-3.041, 0.682, 19.171], [-4.397, 2.813, 19.38], [-1.697, 2.813, 19.386], [-0.01, 5.714, 19.693], [-3.051, 4.561, 20.602], [-0.019, 2.874, 21.317], [-3.064, 1.78, 22.252], [-1.405, 4.695, 22.5], [-4.713, 4.694, 22.474], [-0.023, 0.93, 22.814], [-3.065, 4.206, 24.301], [-4.665, 0.267, 24.728], [-1.466, 0.325, 24.755], [-0.042, 3.159, 25.106], [-3.118, 2.087, 25.637], [0.053, 6.024, 26.882]]}}, {"contact_face": "(110)", "contact_strains_percent": [0.8, -3.1], "area_angstrom2": 35.3, "formula": "Ga30La9O46Zn21", "electron_barrier_eV": 0.19, "hole_barrier_eV": 4.0, "interface_energy_J_per_m2": -1.21, "rough_electron_barriers_at_the_semiconductors_upper_and_lower_faces_from_the_field_in_its_middle_eV": [0.4, -0.02], "k_mesh": [6, 4, 1], "largest_force_eV_per_angstrom": 0.099, "relaxation_settled": true, "thickest_mixed_layer_angstrom": 2.5, "contact_atoms": 30, "contact_atoms_over_3.6_angstrom_from_the_semiconductors": 17, "structure_from_the_learned_potential": {"lattice_angstrom": [[0.0, 5.808, 0.0], [-6.077, 0.0, 0.0], [-2.271, 0.348, 41.836]], "species": ["Zn", "Zn", "La", "Zn", "Zn", "Zn", "La", "Zn", "Ga", "O", "La", "La", "O", "O", "O", "O", "O", "Ga", "Ga", "Ga", "Ga", "O", "O", "O", "O", "Ga", "Ga", "Ga", "Ga", "O", "O", "O", "O", "O", "O", "O", "O", "Ga", "Ga", "Ga", "Ga", "O", "O", "O", "O", "Ga", "Ga", "Ga", "Ga", "O", "O", "O", "O", "O", "O", "O", "O", "Ga", "Ga", "Ga", "Ga", "O", "O", "O", "O", "Ga", "Ga", "Ga", "Ga", "O", "O", "O", "O", "O", "O", "O", "O", "Ga", "Ga", "Ga", "Ga", "O", "O", "O", "O", "La", "La", "Ga", "Zn", "Zn", "Zn", "La", "Zn", "Zn", "Zn", "Zn", "Zn", "Zn", "La", "Zn", "Zn", "La", "Zn", "Zn", "Zn", "Zn"], "cartesian_positions_angstrom": [[-0.517, 2.888, -19.389], [-3.781, 2.844, -19.344], [-5.191, 5.76, -19.266], [-2.085, 1.074, -18.771], [-5.25, 3.001, -17.2], [-3.545, 1.087, -16.761], [-2.187, 4.052, -16.699], [-0.878, 1.142, -16.502], [-5.267, 5.28, -15.833], [-2.662, 3.867, -14.366], [-4.487, 2.542, -14.081], [-1.251, 5.087, -13.249], [-0.151, 3.161, -12.886], [-4.503, 1.598, -11.177], [-1.576, 1.578, -11.086], [-4.477, 4.197, -11.05], [-1.596, 4.288, -10.964], [-6.07, 2.883, -10.963], [-3.042, 2.897, -10.704], [-4.533, 0.008, -10.122], [-1.533, 0.076, -9.926], [-6.026, 0.071, -9.055], [-3.085, 0.092, -9.001], [0.0, 2.886, -9.005], [-3.039, 2.881, -8.859], [-4.597, 2.923, -7.863], [-1.48, 2.928, -7.861], [-6.063, 5.765, -7.044], [-3.052, 5.748, -7.04], [-1.506, 4.566, -7.077], [-4.57, 4.536, -7.023], [-1.503, 1.341, -6.925], [-4.57, 1.345, -6.903], [-3.034, 0.147, -5.089], [-0.004, 0.149, -5.077], [-3.038, 2.77, -4.931], [0.0, 2.77, -4.931], [-1.519, 1.561, -4.864], [-4.557, 1.561, -4.864], [-3.038, 4.38, -4.054], [0.0, 4.38, -4.054], [-1.519, 4.423, -3.02], [-4.557, 4.423, -3.02], [-1.519, 1.426, -2.931], [-4.557, 1.426, -2.931], [0.0, 1.469, -1.897], [-3.038, 1.469, -1.897], [-1.519, 4.288, -1.087], [-4.557, 4.288, -1.087], [0.0, 3.079, -1.02], [-3.038, 3.079, -1.02], [0.0, 5.69, -0.913], [-3.038, 5.69, -0.913], [-1.519, 4.504, 0.913], [-4.557, 4.504, 0.913], [-1.519, 1.308, 1.02], [-4.557, 1.308, 1.02], [0.0, 0.099, 1.087], [-3.038, 0.099, 1.087], [-1.519, 2.918, 1.897], [-4.557, 2.918, 1.897], [0.0, 2.961, 2.931], [-3.038, 2.961, 2.931], [0.0, 5.772, 3.02], [-3.038, 5.772, 3.02], [-4.557, 0.006, 4.054], [-1.519, 0.006, 4.054], [0.0, 2.826, 4.864], [-3.038, 2.826, 4.864], [-4.557, 1.616, 4.931], [-1.519, 1.616, 4.931], [-4.546, 4.231, 5.081], [-1.53, 4.231, 5.08], [-3.04, 3.1, 6.862], [0.001, 5.556, 6.858], [0.002, 2.972, 6.914], [-3.042, 5.66, 7.154], [-1.519, 4.409, 7.094], [-4.562, 4.404, 7.111], [-6.071, 1.298, 7.716], [-3.04, 1.573, 7.798], [-1.492, 1.428, 8.874], [-4.582, 1.432, 8.885], [-1.486, 4.304, 9.042], [-4.592, 4.302, 9.065], [-3.02, 5.516, 10.085], [-0.021, 3.023, 10.15], [-2.79, 2.587, 12.131], [-4.953, 2.0, 12.91], [-1.098, 0.752, 12.817], [-1.16, 3.986, 13.409], [-4.36, 4.995, 14.348], [-2.798, 2.137, 14.705], [-6.18, 2.206, 14.962], [-1.347, 5.778, 15.205], [-4.377, 2.66, 16.607], [-2.948, 0.654, 16.998], [-5.867, 0.646, 17.078], [-1.385, 3.595, 17.394], [-4.4, 4.651, 18.014], [-1.41, 0.738, 19.054], [-4.414, 1.806, 19.818], [-5.984, 4.729, 20.008], [-2.854, 4.705, 20.035], [-1.357, 2.724, 20.464], [-4.442, 5.061, 21.934]]}, "structure_relaxed_in_r2scan": {"lattice_angstrom": [[0.0, 5.808, 0.0], [-6.077, 0.0, 0.0], [-2.248, 0.436, 41.933]], "species": ["Zn", "Zn", "La", "Zn", "Zn", "Zn", "La", "Zn", "Ga", "O", "La", "La", "O", "O", "O", "O", "O", "Ga", "Ga", "Ga", "Ga", "O", "O", "O", "O", "Ga", "Ga", "Ga", "Ga", "O", "O", "O", "O", "O", "O", "O", "O", "Ga", "Ga", "Ga", "Ga", "O", "O", "O", "O", "Ga", "Ga", "Ga", "Ga", "O", "O", "O", "O", "O", "O", "O", "O", "Ga", "Ga", "Ga", "Ga", "O", "O", "O", "O", "Ga", "Ga", "Ga", "Ga", "O", "O", "O", "O", "O", "O", "O", "O", "Ga", "Ga", "Ga", "Ga", "O", "O", "O", "O", "La", "La", "Ga", "Zn", "Zn", "Zn", "La", "Zn", "Zn", "Zn", "Zn", "Zn", "Zn", "La", "Zn", "Zn", "La", "Zn", "Zn", "Zn", "Zn"], "cartesian_positions_angstrom": [[-0.564, 2.884, -19.488], [-3.819, 2.867, -19.484], [-5.246, 5.776, -19.359], [-2.158, 1.076, -18.803], [-5.263, 3.061, -17.35], [-3.631, 1.115, -16.842], [-2.235, 4.054, -16.761], [-0.864, 1.154, -16.656], [-5.315, 5.265, -15.873], [-2.638, 3.74, -14.398], [-4.542, 2.495, -14.229], [-1.285, 5.03, -13.332], [-0.095, 3.155, -12.847], [-4.485, 1.614, -11.079], [-1.565, 1.622, -11.002], [-4.471, 4.204, -10.948], [-1.589, 4.296, -10.94], [-6.046, 2.902, -10.973], [-3.029, 2.918, -10.673], [-4.531, 0.027, -10.072], [-1.532, 0.08, -9.938], [-6.041, 0.066, -9.006], [-3.064, 0.084, -8.952], [0.007, 2.901, -8.957], [-3.026, 2.898, -8.812], [-4.588, 2.932, -7.85], [-1.47, 2.934, -7.842], [-6.063, 5.761, -7.039], [-3.043, 5.741, -7.029], [-1.501, 4.554, -6.994], [-4.566, 4.536, -6.967], [-1.5, 1.343, -6.879], [-4.568, 1.346, -6.87], [-3.034, 0.157, -5.053], [0.002, 0.16, -5.041], [-3.038, 2.77, -4.931], [0.0, 2.77, -4.931], [-1.519, 1.561, -4.864], [-4.557, 1.561, -4.864], [-3.038, 4.38, -4.054], [0.0, 4.38, -4.054], [-1.519, 4.423, -3.02], [-4.557, 4.423, -3.02], [-1.519, 1.426, -2.931], [-4.557, 1.426, -2.931], [0.0, 1.469, -1.897], [-3.038, 1.469, -1.897], [-1.519, 4.288, -1.087], [-4.557, 4.288, -1.087], [0.0, 3.079, -1.02], [-3.038, 3.079, -1.02], [0.0, 5.69, -0.913], [-3.038, 5.69, -0.913], [-1.519, 4.504, 0.913], [-4.557, 4.504, 0.913], [-1.519, 1.308, 1.02], [-4.557, 1.308, 1.02], [0.0, 0.099, 1.087], [-3.038, 0.099, 1.087], [-1.519, 2.918, 1.897], [-4.557, 2.918, 1.897], [0.0, 2.961, 2.931], [-3.038, 2.961, 2.931], [0.0, 5.772, 3.02], [-3.038, 5.772, 3.02], [-4.557, 0.006, 4.054], [-1.519, 0.006, 4.054], [0.0, 2.826, 4.864], [-3.038, 2.826, 4.864], [-4.557, 1.616, 4.931], [-1.519, 1.616, 4.931], [-4.552, 4.217, 5.035], [-1.531, 4.218, 5.036], [-3.045, 3.086, 6.837], [-0.006, 5.558, 6.827], [-0.004, 2.972, 6.881], [-3.049, 5.662, 7.053], [-1.529, 4.412, 7.1], [-4.563, 4.408, 7.112], [-6.082, 1.295, 7.711], [-3.049, 1.548, 7.784], [-1.507, 1.416, 8.834], [-4.586, 1.424, 8.848], [-1.518, 4.302, 9.011], [-4.588, 4.307, 9.024], [-3.034, 5.49, 10.139], [-0.022, 3.034, 10.16], [-2.672, 2.427, 12.178], [-4.906, 2.184, 12.907], [-0.845, 0.67, 12.678], [-1.096, 3.948, 13.417], [-4.309, 5.066, 14.288], [-2.736, 2.175, 14.709], [-6.173, 2.224, 14.934], [-1.311, 5.847, 15.076], [-4.385, 2.659, 16.617], [-2.822, 0.761, 16.925], [-5.964, 0.762, 17.028], [-1.38, 3.737, 17.362], [-4.404, 4.747, 17.964], [-1.439, 0.703, 19.078], [-4.434, 1.731, 19.804], [-5.969, 4.688, 20.069], [-2.912, 4.672, 20.093], [-1.397, 2.738, 20.46], [-4.453, 5.137, 21.995]]}}, {"contact_face": "(010)", "contact_strains_percent": [-3.2, -3.7], "area_angstrom2": 35.3, "formula": "Ga36La6O58Zn16", "electron_barrier_eV": 0.41, "hole_barrier_eV": 3.78, "interface_energy_J_per_m2": -2.46, "k_mesh": [6, 4, 1], "largest_force_eV_per_angstrom": 0.031, "relaxation_settled": true, "thickest_mixed_layer_angstrom": 0.5, "contact_atoms": 22, "contact_atoms_over_3.6_angstrom_from_the_semiconductors": 10, "structure_from_the_learned_potential": {"lattice_angstrom": [[0.0, 5.808, 0.0], [-6.077, 0.0, 0.0], [-1.405, -1.548, 40.011]], "species": ["Zn", "Zn", "Zn", "Zn", "Zn", "Zn", "O", "La", "La", "O", "O", "Ga", "Ga", "O", "O", "O", "O", "O", "Ga", "O", "Ga", "Ga", "Ga", "O", "O", "O", "O", "Ga", "Ga", "Ga", "Ga", "O", "O", "O", "O", "O", "O", "O", "O", "Ga", "Ga", "Ga", "Ga", "O", "O", "O", "O", "Ga", "Ga", "Ga", "Ga", "O", "O", "O", "O", "O", "O", "O", "O", "Ga", "Ga", "Ga", "Ga", "O", "O", "O", "O", "Ga", "Ga", "Ga", "Ga", "O", "O", "O", "O", "O", "O", "O", "O", "Ga", "Ga", "Ga", "Ga", "O", "O", "O", "O", "Ga", "Ga", "Ga", "O", "Ga", "O", "O", "O", "O", "O", "Ga", "Ga", "O", "O", "La", "La", "O", "Zn", "Zn", "Zn", "Zn", "Zn", "Zn", "Zn", "Zn", "La", "La", "Zn", "Zn"], "cartesian_positions_angstrom": [[-5.903, 2.841, -17.447], [-5.903, 0.179, -17.412], [-3.346, 2.866, -17.382], [-3.348, 0.161, -17.37], [-1.587, 4.448, -16.511], [-4.626, 1.502, -15.709], [-1.256, 4.064, -14.683], [-1.575, 1.688, -14.213], [-4.756, 4.294, -14.182], [-3.107, 0.066, -13.224], [-0.113, 0.04, -13.086], [-4.704, 1.328, -13.021], [-1.699, 4.632, -12.903], [-2.994, 3.064, -12.865], [-5.992, 2.826, -12.796], [-4.526, 1.48, -11.086], [-1.516, 4.362, -11.026], [-1.536, 1.69, -10.953], [-3.065, 2.896, -10.871], [-4.565, 4.158, -10.922], [-0.012, 2.927, -10.849], [-4.544, 5.736, -9.999], [-1.51, 0.137, -9.977], [-6.06, 0.062, -8.99], [-3.033, 0.051, -8.982], [-3.048, 2.897, -8.933], [-0.008, 2.898, -8.929], [-1.53, 2.924, -7.866], [-4.562, 2.921, -7.865], [-6.076, 5.742, -7.031], [-3.039, 5.74, -7.029], [-1.518, 4.533, -7.003], [-4.559, 4.533, -7.005], [-1.52, 1.339, -6.898], [-4.559, 1.341, -6.892], [-3.037, 0.151, -5.064], [-0.0, 0.151, -5.064], [-3.038, 2.77, -4.931], [0.0, 2.77, -4.931], [-1.519, 1.561, -4.864], [-4.557, 1.561, -4.864], [-3.038, 4.38, -4.054], [0.0, 4.38, -4.054], [-1.519, 4.423, -3.02], [-4.557, 4.423, -3.02], [-1.519, 1.426, -2.931], [-4.557, 1.426, -2.931], [0.0, 1.469, -1.897], [-3.038, 1.469, -1.897], [-1.519, 4.288, -1.087], [-4.557, 4.288, -1.087], [0.0, 3.079, -1.02], [-3.038, 3.079, -1.02], [0.0, 5.69, -0.913], [-3.038, 5.69, -0.913], [-1.519, 4.504, 0.913], [-4.557, 4.504, 0.913], [-1.519, 1.308, 1.02], [-4.557, 1.308, 1.02], [0.0, 0.099, 1.087], [-3.038, 0.099, 1.087], [-1.519, 2.918, 1.897], [-4.557, 2.918, 1.897], [0.0, 2.961, 2.931], [-3.038, 2.961, 2.931], [0.0, 5.772, 3.02], [-3.038, 5.772, 3.02], [-4.557, 0.006, 4.054], [-1.519, 0.006, 4.054], [0.0, 2.826, 4.864], [-3.038, 2.826, 4.864], [-4.557, 1.616, 4.931], [-1.519, 1.616, 4.931], [-4.558, 4.236, 5.064], [-1.518, 4.235, 5.064], [-3.037, 3.045, 6.893], [0.002, 3.046, 6.9], [-3.037, 5.66, 7.009], [-0.002, 5.66, 7.004], [-4.558, 4.454, 7.028], [-1.521, 4.452, 7.03], [-6.065, 1.462, 7.868], [-3.033, 1.466, 7.867], [-1.511, 1.485, 8.931], [-4.548, 1.486, 8.934], [-4.561, 4.331, 8.982], [-1.533, 4.321, 8.99], [-0.007, 4.248, 9.978], [-3.049, 4.46, 9.997], [-1.511, 1.462, 10.85], [-3.03, 0.225, 10.928], [-4.531, 1.488, 10.87], [-6.059, 2.694, 10.954], [0.0, 5.831, 11.028], [-3.07, 2.903, 11.079], [-1.604, 1.564, 12.799], [-4.593, 1.327, 12.868], [-5.896, 5.561, 12.903], [-2.9, 3.06, 13.014], [-1.406, 4.342, 13.087], [-4.489, 4.318, 13.227], [-2.838, 0.094, 14.177], [-6.023, 2.699, 14.217], [-0.26, 0.32, 14.681], [-2.979, 2.886, 15.702], [-6.024, 5.747, 16.515], [-1.703, 1.55, 17.434], [-4.257, 1.52, 17.378], [-1.704, 4.205, 17.408], [-4.255, 4.232, 17.367], [-5.996, 2.867, 18.569], [-2.976, 5.775, 18.91], [-6.007, 5.768, 19.797], [-2.992, 2.881, 20.209], [-6.022, 2.875, 21.096], [-3.014, 5.776, 21.432]]}, "structure_relaxed_in_r2scan": {"lattice_angstrom": [[0.0, 5.808, 0.0], [-6.077, 0.0, 0.0], [-1.443, -1.511, 40.013]], "species": ["Zn", "Zn", "Zn", "Zn", "Zn", "Zn", "O", "La", "La", "O", "O", "Ga", "Ga", "O", "O", "O", "O", "O", "Ga", "O", "Ga", "Ga", "Ga", "O", "O", "O", "O", "Ga", "Ga", "Ga", "Ga", "O", "O", "O", "O", "O", "O", "O", "O", "Ga", "Ga", "Ga", "Ga", "O", "O", "O", "O", "Ga", "Ga", "Ga", "Ga", "O", "O", "O", "O", "O", "O", "O", "O", "Ga", "Ga", "Ga", "Ga", "O", "O", "O", "O", "Ga", "Ga", "Ga", "Ga", "O", "O", "O", "O", "O", "O", "O", "O", "Ga", "Ga", "Ga", "Ga", "O", "O", "O", "O", "Ga", "Ga", "Ga", "O", "Ga", "O", "O", "O", "O", "O", "Ga", "Ga", "O", "O", "La", "La", "O", "Zn", "Zn", "Zn", "Zn", "Zn", "Zn", "Zn", "Zn", "La", "La", "Zn", "Zn"], "cartesian_positions_angstrom": [[-5.865, 2.786, -17.428], [-5.872, 0.184, -17.379], [-3.349, 2.805, -17.348], [-3.343, 0.176, -17.346], [-1.572, 4.409, -16.545], [-4.614, 1.483, -15.661], [-1.27, 4.063, -14.702], [-1.588, 1.66, -14.258], [-4.747, 4.31, -14.223], [-3.086, 0.047, -13.21], [-0.124, 0.026, -13.069], [-4.709, 1.34, -13.038], [-1.675, 4.603, -12.905], [-2.982, 3.065, -12.843], [-6.026, 2.864, -12.777], [-4.531, 1.494, -11.073], [-1.526, 4.356, -10.987], [-1.534, 1.706, -10.884], [-3.06, 2.906, -10.874], [-4.562, 4.152, -10.863], [-0.011, 2.934, -10.85], [-4.547, 5.754, -10.002], [-1.514, 0.13, -9.97], [-6.061, 0.063, -8.967], [-3.041, 0.055, -8.96], [-3.048, 2.901, -8.903], [-0.006, 2.903, -8.901], [-1.53, 2.926, -7.867], [-4.562, 2.929, -7.862], [-6.076, 5.743, -7.032], [-3.04, 5.74, -7.03], [-1.519, 4.532, -6.972], [-4.56, 4.534, -6.965], [-1.522, 1.339, -6.874], [-4.559, 1.343, -6.868], [-3.037, 0.16, -5.037], [-0.002, 0.16, -5.036], [-3.038, 2.77, -4.931], [0.0, 2.77, -4.931], [-1.519, 1.561, -4.864], [-4.557, 1.561, -4.864], [-3.038, 4.38, -4.054], [0.0, 4.38, -4.054], [-1.519, 4.423, -3.02], [-4.557, 4.423, -3.02], [-1.519, 1.426, -2.931], [-4.557, 1.426, -2.931], [0.0, 1.469, -1.897], [-3.038, 1.469, -1.897], [-1.519, 4.288, -1.087], [-4.557, 4.288, -1.087], [0.0, 3.079, -1.02], [-3.038, 3.079, -1.02], [0.0, 5.69, -0.913], [-3.038, 5.69, -0.913], [-1.519, 4.504, 0.913], [-4.557, 4.504, 0.913], [-1.519, 1.308, 1.02], [-4.557, 1.308, 1.02], [0.0, 0.099, 1.087], [-3.038, 0.099, 1.087], [-1.519, 2.918, 1.897], [-4.557, 2.918, 1.897], [0.0, 2.961, 2.931], [-3.038, 2.961, 2.931], [0.0, 5.772, 3.02], [-3.038, 5.772, 3.02], [-4.557, 0.006, 4.054], [-1.519, 0.006, 4.054], [0.0, 2.826, 4.864], [-3.038, 2.826, 4.864], [-4.557, 1.616, 4.931], [-1.519, 1.616, 4.931], [-4.558, 4.226, 5.036], [-1.517, 4.226, 5.035], [-3.036, 3.041, 6.868], [0.002, 3.046, 6.874], [-3.035, 5.66, 6.966], [-0.0, 5.661, 6.973], [-4.555, 4.453, 7.03], [-1.52, 4.45, 7.031], [-6.066, 1.459, 7.867], [-3.033, 1.456, 7.862], [-1.513, 1.481, 8.902], [-4.547, 1.484, 8.904], [-4.554, 4.33, 8.959], [-1.535, 4.324, 8.967], [-0.005, 4.256, 9.969], [-3.048, 4.44, 10.001], [-1.507, 1.452, 10.85], [-3.032, 0.234, 10.863], [-4.535, 1.48, 10.875], [-6.06, 2.68, 10.884], [0.006, 5.838, 10.987], [-3.065, 2.893, 11.073], [-1.568, 1.522, 12.778], [-4.613, 1.319, 12.844], [-5.919, 5.59, 12.905], [-2.884, 3.046, 13.038], [-1.393, 4.36, 13.069], [-4.508, 4.338, 13.21], [-2.847, 0.076, 14.223], [-6.006, 2.724, 14.259], [-0.249, 0.322, 14.702], [-2.98, 2.902, 15.661], [-6.022, 5.784, 16.545], [-1.728, 1.598, 17.428], [-4.244, 1.578, 17.347], [-1.721, 4.199, 17.38], [-4.251, 4.208, 17.346], [-6.006, 2.888, 18.554], [-2.985, 5.792, 18.83], [-6.011, 5.78, 19.695], [-3.023, 2.9, 20.317], [-6.05, 2.888, 21.182], [-3.029, 5.792, 21.459]]}}], "notes_on_the_results": {"notes": ["in cells 1 and 3 one or more of the contact's atoms have at least four O neighbours, as in their oxide, which the mixed layer's thickness can miss; the barrier is that of this reacted interface", "in cell 3 the two interfaces together hold much more O than the semiconductor's formula gives, as the search could add and remove atoms; a real contact with less O to draw on could have another barrier", "at electron barriers under 0.31 eV the Fermi level is inside r²SCAN's own conduction band, whose electrons may hold the barrier up", "in 2 of its 3 cells the two crystals have mixed, so the interface isn't abrupt: the barrier there is that of the mixed layer found, and not of the contact's own crystal and face, and the interface energy includes the heat of that reaction, as far as this thin cell and short search let it go", "the search could add or remove atoms at the chemical potentials given, as if from a reservoir, and the interface energy includes what that gained; had the two crystals been their only source, with pure elements left over, the same cells would give −0.24 J/m², or less if those elements reacted in turn", "the valence edge is the highest level on the k-mesh, without spin–orbit coupling, so the gap and the hole barrier may be a little over this method's converged values"]}, "run_times": ["structure search with the learned potential PET-MAD, 4 runs (101 to 123 atoms): 566 to 762 s each on 16 vCPUs (AMD EPYC).", "r²SCAN relaxation, 3 runs (106 to 123 atoms): 87 to 135 s each on 16 vCPUs (AMD EPYC).", "r²SCAN single point (123 atoms): 625 s on 16 vCPUs (AMD EPYC).", "r²SCAN single point, 2 runs (106 to 116 atoms): 116 to 146 s each on 16 vCPUs (AMD EPYC, Intel Xeon)."]}